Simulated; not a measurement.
{"material": "Fm-3m HfN(100) on P6₃/mmc Hf(10-10)", "family": "joints between two conductors", "design": {"substrate": "Hf", "film": "HfN", "fit": 1}, "method": "One abrupt interface between two stoichiometric slabs in vacuum, at 0 K, with the film strained to the substrate. Indices are on the axes of each space group's standard setting. Each crystal was relaxed beforehand in r²SCAN+rVV10 in VASP. The learned potential PET-MAD ranked its faces and endings, and with D3 chose the arrangement, and but for magnetic metals and some other magnets set the film's thinning and inner displacements and each slab's far face, which DFT holds as they are. r²SCAN+rVV10 in our DFT code (PAW, 480 eV, dipole correction) relaxed up to 6 Å on each side of the interface, and the same atoms of each slab alone, for up to three pairs of endings. The values are those of the pair with the highest work of separation less the cost of its two cuts, which is the potential's less what the bare slabs gain in DFT.", "check_against_measurements": {"summary": "The works were compared with published values for 30 pairs. The 6 pairs of solid elements, whose values rest on estimated surface energies, were 0.27 J/m² off (root mean square), but the 24 of a metal on a carbide, nitride or boride, mostly measured as liquid drops and then raised by 28% (the median by which the solid metals' calculated surface energies exceed their liquids' measured surface tensions), were 1.3 J/m² too high on average, and their differences hardly beat predicting none (1.15 against 1.26 J/m²). The work functions of 41 faces, nearly all of elements, were 0.31 eV off, and 0.11 eV too low on average. Works between other compounds, and the distance, are unchecked. About a fifth of the library was added after this comparison: most of its magnets, ordered alloys and semimetals, every crystal of over 24 atoms, and those with Pr, Nd or a noble gas.", "properties": {"work of separation": {"bar": "missed, with an error in a change of 1.18 J/m², against a bar of 0.45 and 1.44 for predicting no change", "least_change_taken_as_resolved": "1.45 J/m²"}, "contact potential": {"bar": "missed, with an error in a change of 0.41 eV, against a bar of 0.30 and 0.82 for predicting no change", "least_change_taken_as_resolved": "0.45 eV"}}}, "warnings": ["Nothing tests how far the two crystals would react in time, or whether this interface could be grown. Other faces, endings or oxygen contents can give very different values."], "caution": "Some of these results are doubtful; see the notes after them.", "substrate": {"formula": "Hf", "space_group": "P6_3/mmc", "lattice_lengths_A": [3.183, 3.183, 5.022], "face": "(10-10)", "cells_in_the_ending": 1, "outer_planes_before_relaxing": "Hf, Hf at 0.9 Å, Hf at 2.8 Å", "bare_work_function_eV": 3.93}, "film": {"formula": "HfN", "space_group": "Fm-3m", "lattice_lengths_A": [4.514, 4.514, 4.514], "face": "(100)", "cells_in_the_ending": 1, "outer_planes_before_relaxing": "HfN, HfN at 2.3 Å", "on_the_relaxed_bare_face": "each element's outermost atom lies at a depth of 0.0 Å for N and 0.2 Å for Hf", "note": "The lattice lengths are the unstrained crystal's, and the bare levels the strained film's.", "bare_work_function_eV": 2.23}, "fit": "3 cells of HfN(100) on 2 of Hf(10-10), with [011] along [1-210], in 32.0 Å² and 56 atoms; the film is strained by +4.9% and −0.3% in the plane and −0.6% along its normal", "values": {"work_of_separation_J_per_m2": 3.6, "shortest_distance_across_A": 2.25, "contact_potential_eV": -1.7}, "standard_errors": {}, "definitions": {"work_of_separation_J_per_m2": "The energy to part the interface into two relaxed slabs, with the film still strained.", "shortest_distance_across_A": "The shortest distance between an atom of the substrate and one of the film.", "contact_potential_eV": "The film's work function less the substrate's, on the bare faces that join."}, "search": ["the learned potential PET-MAD, with D3's dispersion, relaxed 32 placings, and has a work of separation of 3.37 J/m² for this one", "Hf ends, before relaxing and in one cell of its face, in Hf, Hf at 0.9 Å, Hf at 2.8 Å", "HfN ends, before relaxing and in one cell of its face, in HfN, HfN at 2.3 Å"], "other_endings": [], "bonding": "shortest distance across 2.25 Å (N–Hf, the film's atom first); contacts within 1.17 times their covalent radii and 0.7 Å of both atoms' shortest: N–Hf 9.4 per nm² at 2.25–2.33 Å, Hf–Hf 3.1 per nm² at 3.29 Å", "structure": {"cell_A": [[3.183, 0.0, 0.0], [0.0, 10.044, 0.0], [0.0, 0.0, 38.4]], "symbols": "Hf Hf Hf Hf Hf Hf Hf Hf Hf Hf Hf Hf Hf Hf Hf Hf Hf Hf Hf Hf Hf N Hf N Hf N Hf N Hf N Hf N Hf N Hf N Hf N Hf N Hf N Hf N Hf N Hf N Hf N Hf N Hf N Hf N", "substrate_atoms": 20, "positions_from_the_learned_potential_A": [[3.17, 3.77, 6.55], [1.58, 1.26, 7.44], [1.58, 3.77, 9.22], [3.17, 1.26, 10.16], [3.18, 3.77, 11.99], [1.59, 1.26, 12.91], [1.6, 3.76, 14.83], [3.18, 1.35, 15.74], [1.55, 3.75, 18.24], [1.58, 0.73, 18.41], [3.17, 8.79, 6.55], [1.58, 6.28, 7.44], [1.58, 8.79, 9.22], [3.17, 6.28, 10.16], [3.18, 8.79, 11.99], [1.59, 6.28, 12.91], [1.59, 8.79, 14.63], [3.18, 6.18, 15.72], [3.17, 8.78, 17.13], [1.58, 6.77, 18.4], [1.57, 3.75, 31.67], [3.16, 5.43, 31.85], [3.16, 5.43, 29.53], [1.57, 3.75, 29.56], [1.57, 3.75, 27.3], [3.16, 5.43, 27.3], [3.16, 5.43, 25.07], [1.57, 3.75, 25.06], [1.57, 3.75, 22.83], [3.16, 5.43, 22.83], [3.16, 5.35, 20.6], [1.57, 3.75, 20.6], [1.57, 0.4, 31.67], [3.16, 2.08, 31.85], [3.16, 2.08, 29.53], [1.57, 0.4, 29.56], [1.57, 0.4, 27.3], [3.16, 2.08, 27.3], [3.16, 2.07, 25.07], [1.57, 0.4, 25.05], [1.57, 0.39, 22.81], [3.16, 2.07, 22.83], [3.16, 2.15, 20.61], [1.57, 0.42, 20.61], [1.57, 7.1, 31.67], [3.16, 8.77, 31.85], [3.16, 8.77, 29.53], [1.57, 7.1, 29.56], [1.57, 7.1, 27.3], [3.16, 8.78, 27.3], [3.16, 8.77, 25.06], [1.57, 7.1, 25.05], [1.56, 7.11, 22.81], [3.16, 8.77, 22.75], [3.16, 8.77, 20.46], [1.57, 7.08, 20.6]], "relaxed_positions_A": [[3.17, 3.77, 6.55], [1.58, 1.26, 7.44], [1.58, 3.77, 9.22], [3.17, 1.26, 10.16], [3.18, 3.77, 11.99], [1.59, 1.26, 12.91], [1.59, 3.76, 14.82], [3.18, 1.32, 15.69], [1.57, 3.75, 18.32], [1.58, 0.76, 18.42], [3.17, 8.79, 6.55], [1.58, 6.28, 7.44], [1.58, 8.79, 9.22], [3.17, 6.28, 10.16], [3.18, 8.79, 11.99], [1.59, 6.28, 12.91], [1.58, 8.79, 14.64], [3.18, 6.21, 15.69], [3.17, 8.78, 17.16], [1.58, 6.75, 18.42], [1.58, 3.75, 31.67], [3.17, 5.43, 31.84], [3.17, 5.43, 29.53], [1.58, 3.75, 29.55], [1.57, 3.75, 27.29], [3.16, 5.43, 27.29], [3.16, 5.44, 25.07], [1.57, 3.75, 25.07], [1.57, 3.75, 22.85], [3.16, 5.44, 22.83], [3.17, 5.37, 20.61], [1.57, 3.75, 20.65], [1.58, 0.4, 31.67], [3.17, 2.08, 31.84], [3.17, 2.08, 29.53], [1.58, 0.4, 29.55], [1.57, 0.41, 27.29], [3.16, 2.08, 27.29], [3.16, 2.07, 25.07], [1.57, 0.41, 25.06], [1.57, 0.39, 22.81], [3.16, 2.06, 22.83], [3.17, 2.14, 20.61], [1.57, 0.42, 20.64], [1.58, 7.1, 31.67], [3.17, 8.77, 31.84], [3.17, 8.77, 29.53], [1.58, 7.1, 29.55], [1.57, 7.1, 27.29], [3.16, 8.78, 27.29], [3.16, 8.78, 25.07], [1.57, 7.1, 25.06], [1.57, 7.12, 22.81], [3.16, 8.78, 22.76], [3.17, 8.78, 20.45], [1.58, 7.09, 20.64]], "largest_force_eV_per_A": 0.043}, "notes_on_the_results": {"warnings": ["The joined cell has rearranged, moving an atom of Hf in Hf by 1.8 Å, and another search could end elsewhere."]}, "run_times": ["structure search with the learned potential PET-MAD and D3 (56 atoms): 76 s on 16 vCPUs (AMD EPYC).", "r²SCAN+rVV10 relaxation of a slab in our DFT code, 3 runs (20 to 56 atoms): 49 to 232 s each on 16 vCPUs (AMD EPYC).", "r²SCAN+rVV10 single point of a slab in our DFT code, 3 runs (20 to 56 atoms): 37 to 159 s each on 16 vCPUs (AMD EPYC)."]}